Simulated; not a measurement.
{"formula": "Zr3Zn2", "space_group": "C2/m", "property": "electric field gradients and quadrupole couplings", "method": {"name": "r²SCAN", "program": "dft", "known_error": "In our tests on 74 crystals, 83 quadrupole couplings of various elements lay typically 10% from the measured ones, and within 25% four times in five, though small ones can be far off."}, "notes": ["The gradients are for atoms at rest. Vzz is the tensor's principal value of largest size. A coupling is the size of eQVzz/h, for the isotope's tabulated quadrupole moment Q (Stone, IAEA, INDC(NDS)-0833, 2021). A site's number counts its element's sites in the structure's order."], "caution": "Some of these results are doubtful; see the notes after them.", "structure": {"cell": {"a": 14.211, "b": 4.722, "c": 5.865, "beta": 97.23}, "sites": [["Zr", "4i", 0.0201, 0, 0.2564], ["Zr", "4i", 0.2068, 0, 0.6415], ["Zr", "4i", 0.3947, 0, 0.0378], ["Zn", "4i", 0.2068, 0, 0.1349], ["Zn", "4i", 0.4087, 0, 0.5226]], "relaxed_in": "r²SCAN", "starting_structure": "a calculated one from the Alexandria database"}, "values": {"sites": {"Zr1": {"Vzz_1e21_V_per_m2": 3.47, "asymmetry": 0.0, "isotope": "91Zr", "quadrupole_coupling_size_MHz": 14.8, "highest_NQR_line_MHz": 4.43}, "Zr2": {"Vzz_1e21_V_per_m2": 2.43, "asymmetry": 0.0, "isotope": "91Zr", "quadrupole_coupling_size_MHz": 10.3, "highest_NQR_line_MHz": 3.1}, "Zr3": {"Vzz_1e21_V_per_m2": -3.65, "asymmetry": 0.13, "isotope": "91Zr", "quadrupole_coupling_size_MHz": 15.6, "highest_NQR_line_MHz": 4.65}, "Zn1": {"Vzz_1e21_V_per_m2": -0.46, "asymmetry": 0.87, "Vzz_axis": "along b", "isotope": "67Zn", "quadrupole_coupling_size_MHz": 1.36, "highest_NQR_line_MHz": 0.368}, "Zn2": {"Vzz_1e21_V_per_m2": 2.42, "asymmetry": 0.06, "Vzz_axis": "along a (towards a neighbouring Zn)", "isotope": "67Zn", "quadrupole_coupling_size_MHz": 7.14, "highest_NQR_line_MHz": 2.14}}}, "ground_state": {"method": "r²SCAN", "program": "dft", "energy_above_hull_meV_per_atom": 54, "magnetic_order": "none"}, "notes_on_the_results": {"notes": ["At Zr1, Zr2 and Zr3, a coarser mesh of k-points may change the gradient by up to a quarter, or by 0.04 × 10²¹ V/m² where it is small.", "Where the asymmetry is near 1, Vzz's sign and axis say little.", "The remaining notes are on the crystal's structure and ground state.", "Another structure of this formula, one from Alexandria in space group P4/mmm, lies 40 meV per atom below the crystal."]}, "run_times": {"this_property": ["r²SCAN single point with electric field gradients, 2 runs (10 atoms): 35 s (1,120 k-points) and 73 s (2,112 k-points) on 16 vCPUs (Intel Xeon)."]}}